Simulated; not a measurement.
{"formula": "Zr2MnIr3Si4", "space_group": "P-4m2", "property": "magnetocrystalline anisotropy and orbital moments", "method": {"name": "r²SCAN with spin–orbit coupling, in the projected form, by second variation, summed by tetrahedra", "program": "dft", "known_error": "On 20 ferromagnetic metals in our tests, given their measured structures and orders, it had the measured easy direction for 16 and the anisotropy constant within a factor of two for 10, but another order can reverse its sign. r²SCAN has no unique form for spins that can tilt. On 60 random magnets with small cells, in the DFT code but with smearing, older PAW data and coarser k-meshes, the spin–orbit part in its multicollinear form, which we trust less, differed from the projected form's by a median of 21%, and had the other sign for 6. In the projected form, second variation came within 10% of self-consistent runs for 56 of the 58 of those that had both."}, "notes": ["In the calculated order, spins are opposed in half of the Mn–Mn pairs at 3.86 Å and in all at 5.46 Å. The real crystal's pattern can be another.", "With so heavy an element, second variation can be a third off a self-consistent result.", "The anisotropy is for 0 K, and includes the dipolar energy. We haven't tested the orbital moments against measurements.", "An element's sites are numbered as they come in the structure.", "The remaining notes are on the crystal's structure and ground state.", "r²SCAN can give a metal moments that are too large, or that the real one lacks, and can choose the wrong order."], "caution": "The crystal's structure or ground state is in some doubt; see the notes after the results.", "values": {"anisotropy_constant_MJ_per_m3": -2.75, "anisotropy_energy_meV_per_magnetic_atom": -2.7, "easy_plane_at_right_angles_to": "c", "direction_is_clear_of_the_k_point_error": true, "orbital_moments_μB": {"spins along c": {"Zr": 0.003, "Mn": 0.051, "Ir2": 0.003}, "spins along a": {"Zr": 0.005, "Mn": 0.081, "Ir2": 0.007}}}, "structure": {"cell": {"a": 3.861, "c": 10.484}, "sites": [["Zr", "2g", 0, 0.5, 0.234], ["Mn", "1a", 0, 0, 0], ["Ir", "1b", 0.5, 0.5, 0], ["Ir", "2g", 0, 0.5, 0.6345], ["Si", "1c", 0.5, 0.5, 0.5], ["Si", "1d", 0, 0, 0.5], ["Si", "2g", 0, 0.5, 0.8575]], "relaxed_in": "r²SCAN", "starting_structure": "a calculated one from the Alexandria database"}, "ground_state": {"method": "r²SCAN", "program": "dft", "energy_above_hull_meV_per_atom": 54, "magnetic_order": "antiferromagnetic"}, "notes_on_the_results": {"notes": ["Spin–orbit coupling is added to the collinear state by second variation. In r²SCAN the spin moments within atomic spheres are Zr ±0.03 and 0.00; Mn ±3.14 μB.", "The spins lie in the plane at right angles to c. Along c they cost 2.68 meV per magnetic atom more, so K = −2.75 MJ/m³, to within about 0.10 from the k-points and how they are summed. The order has less symmetry than the crystal, and this is for the domain whose spins are reversed by the shortest step along b and kept by that along a.", "In meV per magnetic atom, the energy along a less that along c is made of −2.63 from spin–orbit coupling in second variation with smearing, −0.03 from removing the smearing and −0.02 from the dipolar fields between the atoms (without a sample's shape). Half the change in each element's spin–orbit energy is Zr −0.04, Mn +0.36, Ir −2.66, Si +0.01. That splits what two elements cause together equally between them, and would add up to the first part if second order were exact.", "Orbital moments are means over a site's atoms, projected on orthogonalised (Löwdin) atomic orbitals, in second variation, and positive where parallel to the atom's spin.", "The dipolar part is summed over the spin density of the run without spin–orbit coupling. It leaves out each atom's field on itself, taking an atom to be all the points that lie nearest to it.", "In its projected form, r²SCAN sees the spin density only along the direction that is being tested, so a tilt of the spins away from that direction has no exchange field.", "The finest k-mesh has 1,440 points. The directions' energies are summed on it by tetrahedra, which have no smearing but converge more slowly with the k-mesh. The density, the spin and orbital moments and the elements' shares have a Gaussian smearing of 0.1 eV. The PAW data and the cutoff, of 627 eV, are the defaults of the DFT code.", "The remaining notes are on the crystal's structure and ground state.", "In its magnetic order, a distortion strains the crystal by up to 0.4% and shifts atoms by up to 0.01 Å, which is averaged out in the structure that is given."]}, "run_times": {"this_property": ["r²SCAN single point (20 atoms, 180 k-points, spin-polarised): 4.2 min on 8 vCPUs (Intel Xeon).", "NumPy and SciPy, dipolar sum over the spin density: 25 s on 8 vCPUs (Intel Xeon).", "r²SCAN single point with force-theorem magnetic anisotropy, continued from the converged state (20 atoms, 180 k-points, 1,440-point k-mesh for the non-self-consistent bands, spin-polarised): 34 min on 8 vCPUs (Intel Xeon).", "Together these used 5.1 vCPU-hours."]}}